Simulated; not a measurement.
{"formula": "KZrF5", "space_group": "P-1", "property": "refractive index and optical absorption", "method": {"name": "r²SCAN by independent particles, moved to HSE06's gap, without excitons, local fields, phonons or spin–orbit coupling", "program": "dft", "known_error": "In our tests on 54 crystals with direct gaps over 1.2 eV, it missed the refractive index measured below the gap by 3% on average, while Abbe numbers were about a quarter too high, and absorption near the edge was often only half the measured."}, "notes": ["The onsets rest on HSE06's gap, which is too narrow in such halides, and leave out excitons, which lower a real edge and so take back part of that error. In our tests on five, that gap lay from 1.5 eV under the measured edge of absorption to 0.3 above it.", "Coordinates of k are in the reciprocal axes of the conventional cell.", "The remaining notes are on the crystal's structure and ground state.", "The gap of a halide in r²SCAN is typically 25 to 35% too narrow, by our tests."], "structure": {"cell": {"a": 7.367, "b": 8.462, "c": 10.668, "alpha": 75.66, "beta": 72.06, "gamma": 66.34}, "sites": [["K", "2i", 0.2145, 0.0057, 0.2711], ["K", "2i", 0.2459, 0.6521, 0.5709], ["K", "2i", 0.2763, 0.314, 0.928], ["Zr", "2i", 0.2177, 0.5273, 0.244], ["Zr", "2i", 0.2418, 0.8342, 0.9313], ["Zr", "2i", 0.2658, 0.1595, 0.5811], ["F", "2i", 0.0779, 0.7367, 0.3609], ["F", "2i", 0.0925, 0.0562, 0.0391], ["F", "2i", 0.1113, 0.3865, 0.699], ["F", "2i", 0.1278, 0.6296, 0.0538], ["F", "2i", 0.1541, 0.3349, 0.2109], ["F", "2i", 0.1653, 0.0033, 0.5301], ["F", "2i", 0.1672, 0.3705, 0.4379], ["F", "2i", 0.1862, 0.057, 0.7795], ["F", "2i", 0.1895, 0.7494, 0.7944], ["F", "2i", 0.3218, 0.74, 0.1241], ["F", "2i", 0.4369, 0.5037, 0.3267], ["F", "2i", 0.4673, 0.923, 0.9036], ["F", "2i", 0.4803, 0.2245, 0.61], ["F", "2i", 0.4905, 0.3885, 0.1113], ["F", "2i", 0.4872, 0.0959, 0.396]], "relaxed_in": "r²SCAN", "starting_structure": "a measured one from the Crystallography Open Database"}, "values": {"refractive_index_at_long_wavelengths": 1.53, "electronic_permittivity": 2.34, "refractive_index_at_589_nm": 1.54, "refractive_index_at_589_nm_by_polarisation": {"at 45° from c": 1.52, "at 57° from a": 1.53, "at 33° from a": 1.57}, "birefringence_at_long_wavelengths": 0.052, "birefringence_at_589_nm": 0.054, "abbe_number": 83, "onset_of_direct_absorption_at_1_per_μm_eV": 8.15, "onset_above_band_gap_eV": 0.04, "onset_of_direct_absorption_at_10_per_μm_eV": 8.39, "direct_absorption_at_589_nm_per_μm": 0, "efficiency_of_an_ideal_solar_cell_0.5_μm_thick_by_direct_absorption_percent": 0.0}, "ground_state": {"method": "r²SCAN", "program": "dft", "energy_above_hull_meV_per_atom": 0, "magnetic_order": "none"}, "notes_on_the_results": {"notes": ["Every transition is moved up by 1.56 eV, which makes the least direct gap 8.11 eV, as in HSE06. That is also its band gap, to within 0.02 eV.", "The transition across r²SCAN's least direct gap, at the zone-boundary point k = (0, 0.5, 0), is weak: its Kane energy 2|p|²/m is 0.02 eV, as a mean over polarisations. The first transition at that point whose mean Kane energy is 1 eV or more lies 1.38 eV higher.", "Some polarisation reaches 1 per μm at 8.13 eV, and at 8.36 eV all of them do, a spread of 0.23 eV. The first polarisation lies at 32° from a and the last at 47° from c, 88° apart.", "Up to 15 eV, the mean ε₂, smoothed by 0.1 eV, has a peak of 3.4 at 12.6 eV."]}, "run_times": {"this_property": ["HSE06 single point with band energies (42 atoms, 12 k-points, bands at 6 k-points): 42 s on 16 vCPUs (AMD EPYC).", "r²SCAN single point with independent-particle optics (42 atoms, 32 k-points, 339 bands, k·p interpolation between the k-points): 99 s on 16 vCPUs (AMD EPYC).", "r²SCAN single point with independent-particle optics (42 atoms, 32 k-points, 1 k-point for the optics, 122 empty bands): 35 s on 16 vCPUs (AMD EPYC).", "Together these used 47 vCPU-minutes."]}}